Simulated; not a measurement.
{"formula": "CsNa2CeI6", "space_group": "R3", "property": "electric field gradients and quadrupole couplings", "method": {"name": "r²SCAN+U (U = 1 eV on Ce)", "program": "dft", "known_error": "In our tests on 74 crystals, none a known magnet or with a U, 83 quadrupole couplings lay typically 10% from the measured ones, but small ones can be far off, and in four salts with nearly degenerate d orbitals Fe's Mössbauer splittings were mostly 1.6 to 3 times too large."}, "notes": ["The gradients are for atoms at rest. Vzz is the tensor's principal value of largest size. A coupling is the size of eQVzz/h, for the isotope's tabulated quadrupole moment Q (Stone, IAEA, INDC(NDS)-0833, 2021). A site's number counts its element's sites in the structure's order.", "Spin–orbit coupling is left out, which can move the gradients at and beside Ce and I. In our tests it moved some heavy elements' by next to nothing, and Bi's in Bi₂Se₃ by over half.", "The gradients are those of the magnetic state, whose order, uneven filling of the orbitals or slight distortion can give a site a gradient or an asymmetry that the structure's symmetry forbids. Where it makes a site's atoms differ, the largest is given. An NQR line leaves out the hyperfine field of that order, which would split it.", "The remaining notes are on the crystal's structure and ground state.", "In our tests on UO₂, CeO₂ and CeF₃, the gap in r²SCAN+U was about 1 to 3 eV too narrow (against the measured gaps in Chen and Kaltsoyannis, J. Phys. Chem. C 126, 11426, 2022; Lukens et al., Chemical Science, 2023; and Itoh et al., Journal of Luminescence, 2009).", "r²SCAN+U can choose the wrong magnetic order, or give one to a crystal that really has none."], "caution": "Some of these results are doubtful; see the notes after them.", "structure": {"cell": {"a": 8.314, "c": 22.78}, "sites": [["Cs", "3a", 0, 0, 0], ["Na", "3a", 0, 0, 0.2033], ["Na", "3a", 0, 0, 0.7213], ["Ce", "3a", 0, 0, 0.5318], ["I", "9b", 0.004, 0.3368, 0.1271], ["I", "9b", 0.1034, 0.7615, 0.2886]], "relaxed_in": "r²SCAN+U (U = 1 eV on Ce)", "starting_structure": "a calculated one from the Alexandria database"}, "values": {"sites": {"Cs": {"Vzz_1e21_V_per_m2": 3.56, "asymmetry": 0.0, "isotope": "133Cs", "quadrupole_coupling_size_MHz": 0.295, "highest_NQR_line_MHz": 0.063}, "Na1": {"Vzz_1e21_V_per_m2": 0.006, "asymmetry": 0.0, "isotope": "23Na", "quadrupole_coupling_size_MHz": 0.015, "highest_NQR_line_MHz": 0.007}, "Na2": {"Vzz_1e21_V_per_m2": -0.08, "asymmetry": 0.0, "isotope": "23Na", "quadrupole_coupling_size_MHz": 0.2, "highest_NQR_line_MHz": 0.1}, "Ce": {"Vzz_1e21_V_per_m2": null}, "I1": {"Vzz_1e21_V_per_m2": 11.9, "asymmetry": 0.84, "Vzz_axis": "towards a neighbouring Ce", "isotope": "127I", "quadrupole_coupling_size_MHz": 199, "highest_NQR_line_MHz": 53.9}, "I2": {"Vzz_1e21_V_per_m2": -8.95, "asymmetry": 0.86, "Vzz_axis": "at right angles to c", "isotope": "127I", "quadrupole_coupling_size_MHz": 149, "highest_NQR_line_MHz": 40.3}}}, "ground_state": {"method": "r²SCAN+U", "program": "dft", "energy_above_hull_meV_per_atom": 29, "magnetic_order": "ferromagnetic", "kind_of_order_is_decided_in_this_method": false}, "notes_on_the_results": {"notes": ["In 10²¹ V/m², Vzz comes out as −0.84 (asymmetry 0.00) at Ce. That isn't given as a value, since the f shell may be partly filled, and this calculation can't be relied on for which of its orbitals are filled.", "By Löwdin's projections, I1's p orbital along the axis of Vzz holds 1.75 electrons, and the two across it 1.88 each on average; I2's p orbital along the axis of Vzz holds 1.85 electrons, and the two across it 1.80 each on average. These counts move charge from anions to cations, so they compare only between sites with like neighbours, and to about 0.03 electron. In our tests an imbalance of under 0.2 electron followed the gradient poorly.", "Where the asymmetry is near 1, Vzz's sign and axis say little.", "The remaining notes are on the crystal's structure and ground state.", "The magnetic order is undecided, since the lowest states are too close to rank with confidence. The spins lie 8.3 Å or more apart and hardly couple, so they would be paramagnetic at all but the lowest temperatures.", "The electrons with a U may settle in several states, and this is the lowest that a search found in this cell."]}, "run_times": {"this_property": ["r²SCAN+U single point with electric field gradients (10 atoms, 108 k-points, spin-polarised): 2.7 min on 16 vCPUs (Intel Xeon).", "r²SCAN+U single point (10 atoms, 108 k-points, spin-polarised): 8.3 min on 16 vCPUs (Intel Xeon).", "Together these used 2.9 vCPU-hours."]}}